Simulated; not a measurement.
{"formula": "MnPt2", "space_group": "I4_1/amd", "property": "relaxed structure and formation energy", "method": {"name": "r²SCAN", "program": "our DFT code", "known_error": "On magnetic metals in our tests, it missed measured formation enthalpies by 0.08 eV per atom and volumes by 2% on average. Its competing phases and elements may have used one too. Put on one zero, their energies agreed within 0.13 meV per atom in nine of ten, but about one magnetic run in fifty ended in another state."}, "notes": ["A learned potential took the relaxation's first steps, and DFT finished it. No distortion of lower symmetry was looked for, except any that an order of spins or orbitals brings, so the crystal may be unstable against one.", "The values with spin–orbit coupling rest on a further run, with no atom moved and the spins started along c. All the others leave it out. In our tests on six compounds, our DFT code and VASP differed by 0.01 eV per atom on average in the coupling's effect on the formation energy.", "The hull is built from a list of measured and predicted phases of these elements, in the same method. Most of those were relaxed by a learned potential and then loosely by DFT, which in a few left the potential's cell as it was.", "In our tests the cohesive energies of 22 transition metals missed by 0.4 eV per atom on average, and a compound carries its elements' errors in proportion.", "The states at the Fermi level are averaged over about 0.1 eV.", "A label such as Pt1 counts that element's sites, in the structure's order.", "The formation energy is relative to antiferromagnetic δ-Mn (lower in r²SCAN than its usual form) and fcc Pt.", "r²SCAN can give a metal moments that are too large, or that the real one lacks, and can choose the wrong order.", "r²SCAN's large moments on Mn made several metals' volumes over 5% too large in our tests."], "values": {"formation_energy_eV_per_atom": -0.598, "energy_above_hull_meV_per_atom": 1, "cohesive_energy_eV_per_atom": 5.46, "band_gap_eV": 0.0, "states_at_fermi_level_per_eV_per_atom": 0.35, "unenhanced_sommerfeld_coefficient_mJ_per_K2_per_mol_of_atoms": 0.83, "density_g_per_cm3": 16.51, "volume_Å3_per_atom": 14.92, "magnetic_order": "antiferromagnetic", "kind_of_order_is_decided_in_this_method": true, "net_moment_μB_per_formula_unit": 0.0, "formation_energy_with_spin_orbit_eV_per_atom": -0.575, "band_gap_with_spin_orbit_eV": 0.0, "states_at_fermi_level_with_spin_orbit_per_eV_per_atom": 0.37, "dimensions_of_bonding": 3, "is_polar": false, "nearest_neighbours_Å": {"Mn–Pt": 2.71, "Pt–Pt": 2.72}, "neighbours": {"Mn": "10 Pt (2 at 2.71, 4 at 2.76 and 4 at 2.77 Å) and 2 Mn at 2.82 Å [cuboctahedron]", "Pt1": "4 Mn (2 at 2.71 and 2 at 2.77 Å) and 8 Pt (4 at 2.76, 2 at 2.77 and 2 at 2.82 Å) [cuboctahedron]", "Pt2": "6 Pt (2 at 2.72, 2 at 2.77 and 2 at 2.82 Å) and 6 Mn (4 at 2.76 and 2 at 2.77 Å) [cuboctahedron]"}, "lowest_mixture_of_other_formulas": [{"formula": "Mn3Pt5", "space_group": "Cmmm", "share_of_atoms": 0.667, "formation_energy_eV_per_atom": -0.642, "structure_is_by_analogy": true}, {"formula": "MnPt3", "space_group": "Pm-3m", "share_of_atoms": 0.333, "formation_energy_eV_per_atom": -0.515, "structure_is_from": "the Materials Project"}], "energy_above_that_mixture_meV_per_atom": 1}, "structure": {"origin_choice": 2, "cell": {"a": 3.897, "c": 23.581}, "sites": [["Mn", "8e", 0, 0.25, 0.2933], ["Pt", "8e", 0, 0.25, 0.1235], ["Pt", "8e", 0, 0.25, 0.7901]], "relaxed_in": "r²SCAN", "before_relaxation": {"source": "a calculated one from the Alexandria database", "space_group": "I4_1/amd", "origin_choice": 2, "cell": {"a": 3.901, "c": 23.932}, "sites": [["Mn", "8e", 0, 0.25, 0.2942], ["Pt", "8e", 0, 0.25, 0.1235], ["Pt", "8e", 0, 0.25, 0.7905]]}}, "notes_on_the_results": {"notes": ["Another structure of this formula, one built by analogy with a form of MnPd₂, in space group Pnma, lies 12 meV per atom above the crystal."]}, "run_times": {"relaxation_and_ground_state": ["The learned potential PET-OMat, first guess at the structure, which DFT may not use (12 atoms): 7 s on 4 vCPUs (AMD EPYC).", "Our DFT code, r²SCAN single point, 11 runs (spin-polarised): from 10 s (12 atoms, 49 k-points) to 2.7 min (24 atoms, 128 k-points, light settings) on 4 vCPUs, summing to 11 min.", "Our DFT code, r²SCAN single point, 3 runs (12 atoms, spin-polarised): from 7 s (256 k-points, light settings) to 30 s (675 k-points) on 16 vCPUs (AMD EPYC), summing to 52 s.", "Our DFT code, r²SCAN relaxation, 2 runs (12 atoms, spin-polarised, 5 steps): 8 s (200 k-points) and 17 s (675 k-points) on 16 vCPUs (AMD EPYC).", "Our DFT code, r²SCAN relaxation (12 atoms, 200 k-points, spin-polarised, 6 steps): 4.9 min on 4 vCPUs (AMD EPYC 7571).", "Our DFT code, r²SCAN single point with band energies (12 atoms, 675 k-points, bands at 119 k-points, spin-polarised): 4 s on one H100 GPU.", "Our DFT code, r²SCAN single point with density of states (12 atoms, 144 k-points, 1,152-point k-mesh for the density of states, spin-polarised): 43 s on 4 vCPUs (AMD EPYC 9R45).", "Our DFT code, r²SCAN+SOC single point with density of states (12 atoms, 144 k-points, 1,152-point k-mesh for the density of states): 11 min on 4 vCPUs (Intel Xeon 6975P-C).", "Together these used 2.2 vCPU-hours and 4 s of an H100."]}}